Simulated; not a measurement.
{"formula": "Nb4NiP", "space_group": "P4/mcc", "property": "phonon-limited electrical resistivity", "method": {"name": "Harmonic phonons and their coupling to the electrons by linear response in r²SCAN, without spin–orbit coupling, and then the Boltzmann equation, whose result our own script scales to the converged plasma energy", "program": "dft", "known_error": "In our tests it gave 0.35 to 1.6 times the measured resistivities of 37 compounds, and typically 0.85 times."}, "notes": ["The mesh of phonons stands for a supercell 12 Å wide. The electrons' smearing of 0.4 eV, with which the phonons were calculated, can hide a weak charge-density wave. For the sums over the Fermi surface, the phonons and their coupling were interpolated onto a much denser mesh.", "The resistivity that is given without an axis is the inverse of the conductivity's mean over directions, the mean free path is a mean too, and the plasma energy a root mean square.", "In our tests on 20 superconductors, λ in r²SCAN was typically 1.5 times the value inferred from experiment.", "The remaining notes are on the crystal's structure and ground state.", "A real form can lie above another if it is made at high pressure or temperature. DFT can also misrank two forms, as r²SCAN puts rutile above anatase, and hcp Co above bcc."], "caution": "Some of these results are doubtful; see the notes after them.", "values": {"resistivity_300K_microohm_cm": 72, "resistivity_by_axis_300K_microohm_cm": {"a": 88, "c": 52}, "resistivity_rise_300K_percent_per_K": 0.37, "resistivity_77K_microohm_cm": 9.6, "resistivity_of_8nm_wire_along_best_of_three_axes_300K_microohm_cm": 62, "current_weighted_mean_free_path_300K_nm": 2.5, "drude_lifetime_300K_fs": 7.7, "electronic_thermal_conductivity_by_wiedemann_franz_300K_W_per_m_K": 10, "plasma_energy_eV": 3.0, "plasma_energy_by_axis_eV": {"a": 2.6, "c": 3.6}, "root_mean_square_fermi_speed_1e6_m_per_s": 0.27, "states_of_both_spins_at_fermi_level_per_eV_per_atom": 0.75, "electron_phonon_coupling_lambda": 0.53, "transport_electron_phonon_coupling": 0.57, "phonon_energy_below_which_half_of_the_transport_coupling_lies_meV": 19, "phonon_energy_below_which_half_of_the_resistivity_at_77K_lies_meV": 17}, "structure": {"cell": {"a": 6.142, "c": 4.963}, "sites": [["Nb", "8m", 0.1625, 0.3381, 0], ["Ni", "2a", 0, 0, 0.25], ["P", "2c", 0.5, 0.5, 0.25]], "relaxed_in": "r²SCAN", "starting_structure": "a calculated one from the Materials Project"}, "ground_state": {"method": "r²SCAN", "program": "dft", "energy_above_hull_meV_per_atom": 107, "magnetic_order": "none"}, "notes_on_the_results": {"notes": ["In μΩ cm, the resistivity is 1207 times the transport coupling, λ_tr, over the square of the plasma energy in eV, times 0.94 for how fully 300 K excites the phonons, and times 0.99 for the rest: the current favours the states that scatter least, and the bands change within kT of the Fermi level. The rise with temperature and the value at 77 K are by Ziman's formula, which at 77 K lay 10 to 80% above the full Boltzmann equation in our tests.", "The mean free path is so short that a real crystal's resistivity would begin to saturate, below the value given. The wire is a square one along c, the best of three directions at right angles, whose walls scatter every electron diffusely. Wires in other directions may differ: in our two tests on cubic metals, they gave up to 7% more in NiAl, and about twice as much in ReO₃.", "The mean free path isn't scaled to the converged plasma energy, and its convergence with the mesh for the Fermi surface wasn't checked. With an eighth of the points on the mesh for the Fermi surface, the resistivity comes out within 1%, and the wire's differs by 1%. The full mesh's density of states is within 3% of the converged one. The phonons' own mesh wasn't refined. At q = (0.5, 0, 0) and q = (0.5, 0, 0.5) in the reciprocal axes of the cell that is given, where a distortion would double the primitive cell, the phonons are merely interpolated, so an instability there could be missed.", "The remaining notes are on the crystal's structure and ground state.", "The crystal lies 107 meV per atom above another structure of this formula, one from our own calculations in space group P4/nbm."]}, "run_times": {"this_property": ["r²SCAN single point, 2 runs (12 atoms): 8 s (48 k-points) and 23 s (448 k-points) on 4 vCPUs (Intel Xeon).", "r²SCAN relaxation (12 atoms, 200 k-points, 2 steps): 7 s on 16 vCPUs (Intel Xeon).", "r²SCAN DFPT electron–phonon coupling with its ground state, Boltzmann resistivity and Eliashberg equations (12 atoms, 216 k-points, 8-point q-mesh, 4,096-point fine k- and q-mesh): 45 min on 60 vCPUs (Intel Xeon).", "Together these used 45 vCPU-hours."]}}